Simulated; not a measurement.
{"formula": "BaCa3Pt", "space_group": "I4mm", "property": "Bader charges", "method": {"name": "r²SCAN+rVV10, with Bader's analysis of the density", "program": "our DFT code", "known_error": "In our tests on over 100 crystals, our DFT code's and VASP's mean charges of an element differed by 0.01 e in the median, and by about 0.3 e at most, in perchlorates, where our DFT code's match a calculation with all the electrons."}, "notes": ["Sites are numbered by element in the order of the structure's list, and are given only where an element's atoms differ by 0.05 e or more.", "A Bader charge is not an oxidation state: in a salt it's usually smaller, and in an alloy it also counts how the atoms share the space.", "Our own script averages the atoms' charges, and gives any maximum of the density on a bond between two like atoms of a non-metal or metalloid to those atoms.", "Electrons between the atoms, as in an electride, count as an atom's unless the density has a maximum there.", "The values leave out spin–orbit coupling."], "values": {"mean_charges_e": {"Ba": 0.8, "Ca": 0.77, "Pt": -3.11}, "charges_of_unlike_sites_e": {"Ca1": 0.28, "Ca2": 1.02}, "mean_basin_volumes_Å3": {"Ba": 40.0, "Ca": 30.4, "Pt": 63.7}}, "structure": {"cell": {"a": 5.722, "c": 11.895}, "sites": [["Ba", "2a", 0, 0, 0], ["Ca", "2a", 0, 0, 0.4883], ["Ca", "4b", 0, 0.5, 0.2449], ["Pt", "2a", 0, 0, 0.255]], "relaxed_in": "r²SCAN+rVV10", "starting_structure": "a calculated one from the Alexandria database"}, "ground_state": {"method": "r²SCAN+rVV10", "program": "our DFT code", "energy_above_hull_meV_per_atom": 39, "magnetic_order": "none"}, "run_times": {"this_property": ["Our DFT code, r²SCAN+rVV10 single point with Bader charges (5 atoms, 432 k-points): 24 s on 4 vCPUs (AMD EPYC)."]}}